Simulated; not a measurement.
{"formula": "Ba2CaWO6", "space_group": "Fm-3m", "property": "electronic permittivity and Born charges", "method": {"name": "HSE06 perturbation theory, with the ions held, on the structure from r²SCAN", "program": "dft", "known_error": "In our tests of HSE06 on 19 crystals without moments, the electronic permittivity was typically 2% from the measured one, and at worst 35% too low."}, "notes": ["The indices and the reflectance, at normal incidence, hold well below the gap and above the vibrations, and the polarisability is by Clausius and Mossotti's relation.", "Tensors have x along a and y in the plane of a and b, and a Born tensor is that of the atom at its site's listed position, with a row for each direction of the field.", "The values leave out spin–orbit coupling.", "The remaining notes are on the crystal's structure and ground state.", "In a wide-gap oxide of Ti, V, Nb, Ta, Mo or W, the gap in r²SCAN is typically 0 to 15% below the measured edge of absorption, by our tests."], "caution": "Some of these results are doubtful; see the notes after them.", "structure": {"cell": {"a": 8.405}, "sites": [["Ba", "8c", 0.25, 0.25, 0.25], ["Ca", "4a", 0, 0, 0], ["W", "4b", 0.5, 0.5, 0.5], ["O", "24e", 0.2711, 0, 0]], "relaxed_in": "r²SCAN", "starting_structure": "a calculated one from the Materials Project"}, "values": {"electronic_permittivity": 3.97, "refractive_index": 1.99, "principal_refractive_indices": [1.993, 1.993, 1.993], "birefringence": 0.0, "reflectance_below_the_gap": 0.11, "electronic_polarisability_Å3_per_formula_unit": 17.6, "electronic_permittivity_tensor": [[3.97, 0, 0], [0, 3.97, 0], [0, 0, 3.97]], "born_charges_e": [{"site": "Ba", "mean": 2.76}, {"site": "Ca", "mean": 3.08}, {"site": "W", "mean": 6.98}, {"site": "O", "mean": -2.6, "tensor": [[-4.12, 0, 0], [0, -1.84, 0], [0, 0, -1.84]]}]}, "ground_state": {"method": "r²SCAN", "program": "dft", "energy_above_hull_meV_per_atom": 0, "magnetic_order": "none"}, "notes_on_the_results": {"notes": ["The structure's stability wasn't tested in HSE06. In r²SCAN a vibration at Γ is imaginary, at 76i cm⁻¹."]}, "run_times": {"this_property": ["HSE06 single point (10 atoms, 16 k-points): 4 s on 16 vCPUs (Intel Xeon).", "HSE06 DFPT permittivity and Born charges with their ground state (10 atoms, 16 k-points, 32-point k-mesh for the field's response in a reduced basis, 256-point k-mesh for the sum of the electric susceptibility, 2×2×2 k-mesh for the exact exchange in that response): 4.7 min on 16 vCPUs (AMD EPYC).", "Together these used 76 vCPU-minutes."]}}